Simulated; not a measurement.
{"step": "RhF* + H* → Rh* + HF*", "face": "Rh(111)", "about": "Part of a network of reactions for the thermal atomic layer deposition of Rh on itself. The slab was cut from the crystal at rev-vdW-DF2's lattice (a = 3.811 Å), and is 6.6 Å thick, with its lowest 50% of atoms held. In rev-vdW-DF2's tests of this slab with Cl, CO and an adatom, a finer k-mesh than the energies' moved an energy of adsorption by up to 0.01 eV (0.6%), a wider cell (where the site was the same) by 0.04 eV (2.1%), and more held layers by 0.06 eV (3.0%), where the percentages are of those energies' mean size. The clean slab has no moment in rev-vdW-DF2, but r²SCAN+rVV10 has a magnetic state that is 3 meV an atom lower, which isn't used.", "method": "Plane-wave PAW DFT in our DFT code. rev-vdW-DF2 made the structures and vibrations, from starts that learned potentials proposed, and r²SCAN+rVV10, optB88-vdW and RPBE are single points on those structures. optB88-vdW is close kin to rev-vdW-DF2, so their agreement shows little, and RPBE has no dispersion, so it binds large fragments too weakly. A star marks what is adsorbed. Each fragment is alone in its cell on a clean face, where a film that grows is crowded and rough. Energies are electronic, with no zero-point energy unless they say so. The slab is Rh64, with its lowest 32 atoms held, in a cell of 1.01 nm² by 22.5 Å, with a dipole correction. Its k-mesh is 2×2 shifted for structures and 3×3 shifted for energies, which are extrapolated from a Gaussian smearing of 0.2 eV. Each energy had a search for lower electronic states. rev-vdW-DF2's also tested for a magnet, and the other methods have spin only where it found one. Wavenumbers are with the slab held still, so by the reduced mass the stretch of a bond to one of its atoms is too low, by up to about half where that atom is much the lighter. Reactants and products are each at their lowest found, and apart, from runs that aren't among those timed here. Atoms count as bonded within 1.22 times the sum of their covalent radii plus 0.1 Å, and hollows of different stacking aren't told apart.", "search": "The learned potential PET-MAD began 18 scans and 40 guesses with the bonds half made, and refined the lowest, which it also tried at 24 other places. Another learned potential climbed from 32 copies of the lowest tops. DFT tried 2 of the lowest paths, and a lower one may exist. Moves between sites and conformers are taken to be faster than the step. One calculator jumped between all these structures, which is the likely cause of any warning on its trajectory's energy.", "known_errors": ["Against 15 barriers of small molecules on Ru, Rh, Ir and NiAl, derived from measurements (three are those of functionals that match molecular beams, one of them RPBE), the mean absolute error was 0.41 eV (46% of the mean size) in rev-vdW-DF2, 0.50 (55%) in r²SCAN+rVV10, 0.35 (39%) in optB88-vdW and 0.16 (18%) in RPBE. On average rev-vdW-DF2 put the 7 from the gas 0.56 eV (77%) too low, the 5 splittings on the surface 0.29 eV (31%) too low and the 3 recombinations 0.28 eV (22%) too high. In rev-vdW-DF2, 29 differences between them of over 0.2 eV (0.87 on average) were 58% off, and 86% had the right sign. So rev-vdW-DF2 missed our pass mark (0.2 eV and 25%, with differences under 50% off and 85% right in sign). RPBE met it. Trends between faces are barely tested. No measured case had a halogen, a precursor or a large ligand, or was on Mo or a silicide.", "In all 26 whole reactions that were checked against tabulated enthalpies (of metal halides, carbonyls and RuO₄), all four methods put the way from the gaseous precursor to the film too far uphill, by a mean 1.6 to 1.9 eV a molecule (47% to 57% of the mean size). Their spread doesn't show this error, and how it's shared among the steps is unknown.", "A random 162 steps were searched again on PET-MAD alone, about three times as hard and from another seed. In rev-vdW-DF2 its top was over 0.1 eV lower (about 14% of a typical barrier) in 24, and that much higher in 11. Only 10 of the lower ones were converged saddles that lead to the products, and those were at most 0.5 eV lower.", "As a test of the program alone, VASP made r²SCAN+rVV10 single points on the same structures for 1099 steps of smaller fragments without spin. Its barriers differed from our DFT code's by a mean 0.004 eV (0.6% of their mean size), and by at most 0.03."], "outcome": "The top is a saddle that was converged on DFT's forces, with a negative curvature along its mode. DFT relaxations from its two sides gave the structures before and after it. Those could stop at 0.05 eV/Å, so either may be a shelf and no true minimum. It's the highest point of a path of several stages, not all of which DFT followed.", "top_above_the_reactants_eV": {"rev-vdW-DF2": 1.01, "r²SCAN+rVV10": 1.11, "optB88-vdW": 0.97, "RPBE": 1.09, "range": "0.14 eV, 13% of their mean size (0.14 eV without RPBE)"}, "reaction_energy_eV": {"rev-vdW-DF2": 0.85, "r²SCAN+rVV10": 0.99, "optB88-vdW": 0.8, "RPBE": 0.68, "range": "0.31 eV, 37% of their mean size (0.19 eV without RPBE)", "signs": "agree"}, "rates": {"about": "By transition-state theory, at kT/h over the highest in free energy of the top and the two sides, with no tunnelling, diffusion or count of equivalent paths. Where two fragments meet, a constant is per site, and is to be multiplied by both coverages. The adsorbate's atoms vibrate harmonically on a rigid slab, with imaginary modes and those under 50 cm⁻¹ raised to that, which understates the entropy of what is loosely bound.", "°C": [200, 300, 400], "forward": {"rev-vdW-DF2_zero_point_change_to_the_top_eV": -0.07, "rev-vdW-DF2_prefactor_over_the_top_at_300_°C_per_s": "4.0e+12", "log10_rate_constant_per_s": {"rev-vdW-DF2": [2.5, 4.3, 5.6], "r²SCAN+rVV10": [1.5, 3.5, 4.9], "optB88-vdW": [2.9, 4.7, 5.9], "RPBE": [1.7, 3.7, 5.0], "range": [1.4, 1.2, 1.0], "range_without_RPBE": [1.4, 1.2, 1.0]}}, "backward": {"rev-vdW-DF2_zero_point_change_to_the_top_eV": -0.12, "rev-vdW-DF2_prefactor_over_the_top_at_300_°C_per_s": "1.2e+11", "log10_rate_constant_per_s": {"rev-vdW-DF2": [10.7, 10.7, 10.7], "r²SCAN+rVV10": [11.2, 11.1, 11.1], "optB88-vdW": [10.5, 10.6, 10.6], "RPBE": [8.0, 8.5, 8.9], "range": [3.2, 2.6, 2.2], "range_without_RPBE": [0.7, 0.5, 0.5]}}}, "in_rev-vdW-DF2": {"apart": {"RhF*": "Rh to 3 Rh", "H*": "H to 3 Rh", "Rh*": "Rh to 3 Rh", "HF*": "no bond to the slab"}, "along_the_path": {"before": {"eV_against_the_top_on_the_structures_mesh": -1.02, "parting_Rh1–F2_Å": 1.87, "forming_F2–H3_Å": 5.39, "bonded": "Rh to 3 Rh; H to 3 Rh"}, "top": {"eV_against_the_top_on_the_structures_mesh": 0.0, "parting_Rh1–F2_Å": 2.05, "forming_F2–H3_Å": 1.41, "bonded": "Rh to 3 Rh; H to 1 Rh"}, "after": {"eV_against_the_top_on_the_structures_mesh": -0.42, "parting_Rh1–F2_Å": 2.38, "forming_F2–H3_Å": 0.96, "bonded": "Rh to 3 Rh"}}, "at_the_top": {"bonds_to_the_slab_Å": {"Rh1–Rh(s)": [2.44, 2.44, 2.48], "H3–Rh(s)": [1.71]}, "own_bonds_Å": {"Rh1–F2": 2.05}, "bader_charge_e": -0.04, "bader_charges_e": {"Rh1": 0.32, "F2": -0.6, "H3": 0.24}, "work_function_eV": {"clean": 5.43, "with_it": 5.66}, "d_band_centre_of_the_bonded_atoms_when_clean_eV": -1.77, "largest_move_of_a_slab_atom_Å": 0.15, "wavenumbers_cm-1": "544i 66 91 99 186 339 464 536 799", "structure_Å": "Rh1 0.00 0.00 1.85; F2 -1.52 0.87 2.90; H3 -2.17 1.25 1.70; Rh(s) 1.51 -0.87 0.07; Rh(s) 0.05 1.61 0.02; Rh(s) -1.36 -0.85 0.02; Rh(s) -2.66 1.54 0.08"}}, "run_times": ["a search for a fragment's poses with the learned potential PET-MAD (66 atoms): 134 s on 16 vCPUs (AMD EPYC).", "a search for a step's saddles with the learned potential PET-MAD (67 atoms): 1,324 s on 16 vCPUs (AMD EPYC).", "rev-vdW-DF2 search for a saddle and its ends in our DFT code, with the learned potential PET-MAD choosing the steps (67 atoms): 995 s on 16 vCPUs (AMD EPYC).", "rev-vdW-DF2 relaxation of a slab in our DFT code (64 atoms): 27 s on 16 vCPUs (AMD EPYC).", "rev-vdW-DF2 single point on a slab in our DFT code, with a search for lower electronic states, 3 runs (64 to 67 atoms): 21 to 391 s each on 16 vCPUs (AMD EPYC).", "r²SCAN+rVV10 single point on a slab in our DFT code, with a search for lower electronic states, 2 runs (64 to 67 atoms): 103 to 182 s each on 16 vCPUs (AMD EPYC).", "optB88-vdW single point on a slab in our DFT code, with a search for lower electronic states, 2 runs (64 to 67 atoms): 43 to 71 s each on 16 vCPUs (AMD EPYC).", "RPBE single point on a slab in our DFT code, with a search for lower electronic states, 2 runs (64 to 67 atoms): 26 to 50 s each on 16 vCPUs (AMD EPYC).", "searches for saddles and their ends with a learned potential, and not DFT (67 atoms): 14 s on one shared H100.", "rev-vdW-DF2 force constants of an adsorbate by finite differences in our DFT code (67 atoms): 218 s on 16 vCPUs (AMD EPYC)."]}